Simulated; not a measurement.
{"material": "P4/mmm TiAlN₂(001) [rock salt (100)] on Ccce AuSn₄(010)", "family": "joints between two conductors", "design": {"substrate": "AuSn4", "film": "TiAlN2", "fit": 1}, "method": "One abrupt interface between two stoichiometric slabs in vacuum, at 0 K, with the film strained to the substrate. Indices are on the axes of each space group's standard setting. Each crystal was relaxed beforehand in r²SCAN+rVV10 in VASP. The learned potential PET-MAD ranked its faces and endings, and with D3 chose the arrangement, and but for magnetic metals and some other magnets set the film's thinning and inner displacements and each slab's far face, which DFT holds as they are. r²SCAN+rVV10 in our DFT code (PAW, 480 eV, dipole correction) relaxed up to 6 Å on each side of the interface, and the same atoms of each slab alone, for up to three pairs of endings. The values are those of the pair with the highest work of separation less the cost of its two cuts, which is the potential's less what the bare slabs gain in DFT.", "check_against_measurements": {"summary": "The works were compared with published values for 30 pairs. The 6 pairs of solid elements, whose values rest on estimated surface energies, were 0.27 J/m² off (root mean square), but the 24 of a metal on a carbide, nitride or boride, mostly measured as liquid drops and then raised by 28% (the median by which the solid metals' calculated surface energies exceed their liquids' measured surface tensions), were 1.3 J/m² too high on average, and their differences hardly beat predicting none (1.15 against 1.26 J/m²). The work functions of 41 faces, nearly all of elements, were 0.31 eV off, and 0.11 eV too low on average. Works between other compounds, and the distance, are unchecked. About a fifth of the library was added after this comparison: most of its magnets, ordered alloys and semimetals, every crystal of over 24 atoms, and those with Pr, Nd or a noble gas.", "properties": {"work of separation": {"bar": "missed, with an error in a change of 1.18 J/m², against a bar of 0.45 and 1.44 for predicting no change", "least_change_taken_as_resolved": "1.45 J/m²"}, "contact potential": {"bar": "missed, with an error in a change of 0.41 eV, against a bar of 0.30 and 0.82 for predicting no change", "least_change_taken_as_resolved": "0.45 eV"}}}, "warnings": ["Under this face, TiAlN₂'s ordered cell has planes with unlike shares of Al and Ti, where a random alloy's are alike. So its bare levels and the values belong to this ordering and ending, and needn't be the alloy's.", "TiAlN₂ is a small ordered cell, which stands for a crystal whose mixed atoms are usually disordered.", "Nothing tests how far the two crystals would react in time, or whether this interface could be grown. Other faces, endings or oxygen contents can give very different values."], "substrate": {"formula": "AuSn4", "space_group": "Ccce", "lattice_lengths_A": [6.533, 11.803, 6.516], "face": "(010)", "cells_in_the_ending": 1, "outer_planes_before_relaxing": "Au, Sn₄ at 1.5 Å (the cut goes through a plane of Au₂, and leaves it partly filled, with Au)", "on_the_relaxed_bare_face": "each element's outermost atom lies at a depth of 0.0 Å for Au and 0.4 Å for Sn", "bare_work_function_eV": 4.36}, "film": {"formula": "TiAlN2", "space_group": "P4/mmm", "lattice_lengths_A": [2.923, 2.923, 4.207], "face": "(001)", "cells_in_the_ending": 1, "outer_planes_before_relaxing": "TiN, AlN at 2.1 Å", "on_the_relaxed_bare_face": "each element's outermost atom lies at a depth of 0.0 Å for N, 0.0 Å for Ti and 2.1 Å for Al", "note": "The lattice lengths are the unstrained crystal's, and the bare levels the strained film's.", "bare_work_function_eV": 1.64}, "fit": "5 cells of TiAlN₂(001) on 1 of AuSn₄(010), with [2-10] along [001], in 42.6 Å² and 80 atoms; the film is strained by −0.1% and −0.3% in the plane and +0.4% along its normal", "values": {"work_of_separation_J_per_m2": 1.57, "shortest_distance_across_A": 2.5, "contact_potential_eV": -2.72}, "standard_errors": {}, "definitions": {"work_of_separation_J_per_m2": "The energy to part the interface into two relaxed slabs, with the film still strained.", "shortest_distance_across_A": "The shortest distance between an atom of the substrate and one of the film.", "contact_potential_eV": "The film's work function less the substrate's, on the bare faces that join."}, "search": ["the learned potential PET-MAD, with D3's dispersion, relaxed 32 placings of 2 pairs of endings, and has a work of separation of 1.44 J/m² for this one", "AuSn₄ ends, before relaxing and in one cell of its face, in Au, Sn₄ at 1.5 Å (the cut goes through a plane of Au₂, and leaves it partly filled, with Au)", "TiAlN₂ ends, before relaxing and in one cell of its face, in TiN, AlN at 2.1 Å", "TiAlN₂'s indices are on its ordered cell's axes, and its (001) is the (100) face of its parent rock salt"], "other_endings": ["in the same DFT with TiAlN₂ ending in AlN, TiN at 2.1 Å, which ranks 0.57 J/m² behind: contact potential −1.79 eV and work of separation 1.00 J/m², with a bare work function of 2.56 eV for TiAlN₂ and Al–Au nearest across (its joined cell's furthest atom, of Au, moved 1.58 Å; less sure, for a rearranged joined cell)"], "bonding": "shortest distance across 2.50 Å (N–Au, the film's atom first); contacts within 1.17 times their covalent radii and 0.7 Å of both atoms' shortest: Ti–Sn 18.8 per nm² at 2.93–3.29 Å, Ti–Au 9.4 per nm² at 3.04–3.05 Å", "structure": {"cell_A": [[6.516, 0.0, 0.0], [0.0, 6.533, 0.0], [0.0, 0.0, 35.84]], "symbols": "Au Sn Sn Sn Sn Sn Sn Sn Sn Au Au Sn Sn Sn Sn Sn Sn Sn Sn Au Al N Ti N Al N Ti N Al N Ti N Al N Ti N Al N Ti N Al N Ti N Al N Ti N Al N Ti N Al N Ti N Al N Ti N Al N Ti N Al N Ti N Al N Ti N Al N Ti N Al N Ti N", "substrate_atoms": 20, "positions_from_the_learned_potential_A": [[6.51, 6.52, 6.65], [4.7, 4.67, 7.09], [1.81, 1.85, 7.09], [4.66, 1.82, 7.03], [1.85, 4.7, 7.03], [5.44, 5.46, 9.9], [1.08, 1.08, 9.9], [4.33, 2.19, 9.93], [2.18, 4.35, 9.93], [0.0, 3.27, 11.45], [3.26, 0.0, 11.45], [5.45, 1.09, 13.0], [1.06, 5.44, 13.01], [4.31, 4.38, 13.03], [2.21, 2.15, 13.04], [5.64, 1.99, 15.77], [0.85, 4.49, 15.76], [4.46, 5.62, 15.73], [2.03, 0.85, 15.72], [3.25, 3.24, 16.38], [3.24, 3.24, 29.1], [2.58, 1.27, 29.19], [2.59, 1.27, 27.03], [3.24, 3.23, 27.02], [3.24, 3.23, 24.94], [2.59, 1.27, 24.94], [2.58, 1.27, 22.84], [3.24, 3.23, 22.87], [3.24, 3.23, 20.79], [2.58, 1.26, 20.79], [2.56, 1.27, 18.65], [3.23, 3.23, 18.87], [4.54, 0.62, 29.1], [3.88, 5.19, 29.19], [3.89, 5.19, 27.03], [4.54, 0.62, 27.02], [4.54, 0.62, 24.94], [3.89, 5.19, 24.94], [3.89, 5.2, 22.84], [4.54, 0.62, 22.88], [4.58, 0.6, 20.73], [3.89, 5.2, 20.79], [3.91, 5.19, 18.65], [4.55, 0.61, 18.77], [0.63, 1.93, 29.1], [6.49, 6.5, 29.19], [6.5, 6.5, 27.03], [0.63, 1.93, 27.02], [0.63, 1.93, 24.94], [6.5, 6.5, 24.94], [6.5, 6.5, 22.85], [0.63, 1.93, 22.88], [0.61, 1.89, 20.73], [6.49, 6.5, 20.82], [6.49, 6.5, 18.14], [0.63, 1.92, 18.77], [1.94, 5.85, 29.1], [1.28, 3.89, 29.19], [1.28, 3.89, 27.03], [1.93, 5.85, 27.02], [1.94, 5.85, 24.94], [1.28, 3.89, 24.94], [1.28, 3.89, 22.84], [1.94, 5.85, 22.88], [1.9, 5.87, 20.73], [1.27, 3.89, 20.79], [1.28, 3.91, 18.65], [1.92, 5.85, 18.77], [5.84, 4.54, 29.1], [5.19, 2.58, 29.19], [5.19, 2.58, 27.03], [5.84, 4.54, 27.02], [5.85, 4.54, 24.94], [5.19, 2.58, 24.94], [5.2, 2.58, 22.84], [5.84, 4.54, 22.88], [5.86, 4.58, 20.73], [5.2, 2.58, 20.79], [5.19, 2.55, 18.65], [5.84, 4.55, 18.78]], "relaxed_positions_A": [[6.51, 6.52, 6.65], [4.7, 4.67, 7.09], [1.81, 1.85, 7.09], [4.66, 1.82, 7.03], [1.85, 4.7, 7.03], [5.44, 5.46, 9.9], [1.08, 1.08, 9.9], [4.33, 2.19, 9.93], [2.18, 4.35, 9.93], [0.0, 3.27, 11.45], [3.26, 0.0, 11.45], [5.48, 1.09, 12.97], [1.04, 5.43, 12.98], [4.3, 4.38, 12.99], [2.21, 2.15, 12.99], [5.64, 2.02, 15.74], [0.84, 4.47, 15.74], [4.45, 5.63, 15.69], [2.03, 0.86, 15.69], [3.24, 3.25, 16.36], [3.24, 3.24, 29.12], [2.58, 1.28, 29.2], [2.59, 1.28, 27.04], [3.24, 3.24, 27.04], [3.24, 3.24, 24.96], [2.59, 1.28, 24.96], [2.58, 1.27, 22.85], [3.24, 3.24, 22.86], [3.24, 3.24, 20.77], [2.58, 1.26, 20.77], [2.56, 1.28, 18.58], [3.24, 3.24, 18.86], [4.54, 0.63, 29.12], [3.88, 5.2, 29.2], [3.89, 5.2, 27.04], [4.54, 0.62, 27.04], [4.54, 0.62, 24.96], [3.89, 5.2, 24.96], [3.9, 5.21, 22.85], [4.54, 0.63, 22.89], [4.58, 0.61, 20.7], [3.89, 5.21, 20.77], [3.92, 5.2, 18.58], [4.55, 0.63, 18.74], [0.63, 1.93, 29.12], [6.49, 6.5, 29.2], [6.5, 6.5, 27.04], [0.63, 1.93, 27.04], [0.63, 1.93, 24.96], [6.5, 6.5, 24.96], [6.5, 6.5, 22.86], [0.64, 1.93, 22.89], [0.62, 1.89, 20.7], [6.5, 6.5, 20.81], [6.5, 6.5, 18.1], [0.64, 1.92, 18.74], [1.93, 5.85, 29.12], [1.28, 3.89, 29.2], [1.28, 3.89, 27.04], [1.93, 5.85, 27.04], [1.94, 5.85, 24.96], [1.28, 3.89, 24.96], [1.27, 3.9, 22.85], [1.94, 5.85, 22.89], [1.9, 5.87, 20.7], [1.27, 3.9, 20.77], [1.28, 3.92, 18.58], [1.93, 5.85, 18.74], [5.84, 4.55, 29.12], [5.19, 2.58, 29.2], [5.19, 2.58, 27.04], [5.84, 4.54, 27.04], [5.84, 4.54, 24.96], [5.19, 2.58, 24.96], [5.2, 2.58, 22.85], [5.84, 4.54, 22.89], [5.86, 4.58, 20.7], [5.21, 2.58, 20.77], [5.2, 2.55, 18.58], [5.84, 4.56, 18.74]], "largest_force_eV_per_A": 0.021}, "run_times": ["structure search with the learned potential PET-MAD and D3 (80 atoms): 133 s on 16 vCPUs (AMD EPYC).", "r²SCAN+rVV10 relaxation of a slab in our DFT code, 5 runs (20 to 80 atoms): 50 to 207 s each on 16 vCPUs (Intel Xeon).", "r²SCAN+rVV10 single point of a slab in our DFT code, 5 runs (20 to 80 atoms): 23 to 213 s each on 16 vCPUs (Intel Xeon)."]}